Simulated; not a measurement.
{"conductor": "Cu (fcc)", "boundary": "Σ17 (410)[001] symmetric tilt boundary", "disorientation_deg": 28.1, "guest": "Zn", "series": ["The resistance that guests add to the Σ17 (410)[001] symmetric tilt boundary of Cu (fcc)", "The resistance that Zn adds to conductors' grain boundaries"], "method": "Landauer transmission at zero bias between two semi-infinite perfect crystals, from plane-wave PAW DFT in our DFT code, in r²SCAN, PBEsol and LAK (the meta-GGA of Lebeda, Aschebrock and Kümmel), all on one structure. The junction's potential comes from a slab of 111 atoms, with about 15 Å or more of each crystal, k-points that span 38 Å or more, a Gaussian smearing of 0.1 eV and no search for lower electronic states. Each crystal's potential comes from a bulk run of its own. The plane waves fade out smoothly around 450 eV in r²SCAN, 360 eV in PBEsol and 570 eV in LAK. The conductance per area, G, is averaged over the electrons' energies at 300 K, with the atoms at rest, and is summed over 1,780 inequivalent k-points in r²SCAN, which the program refined. With G₁ and G₂ the perfect crystals' ballistic conductances, the specific resistance is 1/G − (1/G₁ + 1/G₂)/2, a formula that takes the arriving electrons' directions to be randomised. 1 fΩ m² is 10⁻¹⁵ Ω m². Those sizes and methods are of the cell with 3.79 guests per nm². The clean boundary has the same cutoffs, in its own repeat.", "structure_found_by": "The clean boundary is flat, ordered and at 0 K. 1,750 trials on interatomic potentials, ranked by the learned potential PET-MAD, proposed its forms. r²SCAN relaxed the best in a periodic bicrystal, whose boundaries are about 12 Å apart, and this is the lowest that ended soundly, or the simplest that ties with it. It was then set between two perfect crystals at r²SCAN's lattice, which were held at the offset of that bicrystal's grains, and r²SCAN relaxed the 18 Å between them again, in a slab with about 7 Å or more of each. At 1.26 guests per nm², a learned potential proposed the guest's sites, r²SCAN relaxed 8 of them, and the lowest sound one was taken. Each denser cell starts from that site in a smaller repeat, with no new search, so it needn't be the lowest form at its coverage, and whether it would form wasn't calculated. Every cell was relaxed as a bicrystal with guests at one of its two boundaries, whose grains could part and slide, and then between perfect crystals as the clean one was. The guests are an ordered array, and not a random one. The dilute guest had no moment over 0.1 μB, so no cell has spin.", "tests": "On 15 ordered grain boundaries in 11 conductors, 25 Å of each crystal in the slab changed the resistance by at most 0.5%. Relaxing a region about 10 Å thicker around each of those boundaries changed its resistance by at most 2%. As a second code, SIESTA with TBtrans repeated 200 of our smaller ordered boundaries in PBEsol, on the same structures and by the same formula. Of those, 95 had a guest, and 183 were drawn at random. It gave no result on 2 more. Our DFT code's whole resistance differed from SIESTA's by a median 1.3%, and by at most 20%. In seven null tests, in which the guest was the host's own atom in a shaken supercell, the resistance came within 1.5% of the clean boundary's, and our margin for a real change is twice that. Without the refined run, what the guests add in the main method moved by a median 0.2% of the clean boundary's resistance, and by at most 3%, in 51 cells of 19 cases. A null test at copper's coherent twin was then 3.6% off, so without that run the margin is 7% at a boundary that reflects under a tenth.", "lab_check": "We found no usable measurement of what a known amount of an impurity adds to a boundary's resistance. On elemental metals' clean boundaries this method missed its lab check, as in earlier studies, since real polycrystals resisted up to several times as much.", "the_dilute_site": {"about": "In r²SCAN, PBEsol and RPBE, on r²SCAN's structures, scaled to each method's lattice, at a fixed length and at 0 K. A negative energy favours the boundary over the guest's lowest site in the bulk. In 20 tests, twice the area moved such an energy by about 0.04 eV on average (3 to 6% of the mean size), and by 0.2 eV at most. The lab check above isn't of these energies.", "sort": "in place of Cu", "distance_from_the_boundary's_plane_A": 0.01, "segregation_energy_eV": {"r²SCAN": -0.19, "PBEsol": -0.21, "RPBE": -0.18}}, "by_coverage": [{"guests_per_nm2": 1.26, "guests'_spacing_along_their_rows_and_between_those_A": [9.1, 8.7], "doubts": ["Some of these results are doubtful; see the notes after them."], "results": {"r²SCAN": {"specific_resistance_fOhm_m2": 0.118, "conductance_per_fOhm_m2": 1.001, "perfect_crystal's_ballistic_conductance_per_fOhm_m2": 1.14, "percent_of_channels_reflected": 11.9, "program's_estimate_of_the_k_sum's_error_in_the_conductance_percent": 0.3}, "PBEsol": {"specific_resistance_fOhm_m2": 0.118, "conductance_per_fOhm_m2": 1.004, "perfect_crystal's_ballistic_conductance_per_fOhm_m2": 1.14, "percent_of_channels_reflected": 11.8, "program's_estimate_of_the_k_sum's_error_in_the_conductance_percent": 0.3}, "LAK": {"specific_resistance_fOhm_m2": 0.123, "conductance_per_fOhm_m2": 0.9935, "perfect_crystal's_ballistic_conductance_per_fOhm_m2": 1.13, "percent_of_channels_reflected": 12.3, "program's_estimate_of_the_k_sum's_error_in_the_conductance_percent": 0.5}}, "clean_boundary's_specific_resistance_fOhm_m2": {"r²SCAN": 0.129, "PBEsol": 0.128, "LAK": 0.133}, "added_resistance_fOhm_m2": {"r²SCAN": -0.011, "PBEsol": -0.01, "LAK": -0.01}, "added_as_percent_of_the_clean": {"r²SCAN": -8, "PBEsol": -8, "LAK": -7}, "agreement": "All 3 methods with a value have it lower the resistance, by 7% to 8%.", "in_r²SCAN": {"guest's_neighbours_within_1.25_times_its_shortest_bonds_A": {"Cu": [2.59, 2.59, 2.65, 2.65, 2.65, 2.65, 2.88, 2.88, 2.92, 2.92, 2.92, 2.92, 2.98, 2.98]}, "widening_over_the_clean_boundary_A": 0.03, "grains'_slide_from_the_start_A": 0.0, "largest_change_in_a_distance_under_3.5_A_from_the_start_A": 0.02, "guest's_Bader_charge_e": 0.34}, "notes_on_the_results": {"doubts": ["In r²SCAN and PBEsol and LAK this cell or the clean one lacks the second, refined self-consistent run, so their difference is less sure."]}}, {"guests_per_nm2": 3.79, "guests'_spacing_along_their_rows_and_between_those_A": [3.6, 7.4], "doubts": ["Some of these results are doubtful; see the notes after them."], "results": {"r²SCAN": {"specific_resistance_fOhm_m2": 0.115, "conductance_per_fOhm_m2": 1.005, "perfect_crystal's_ballistic_conductance_per_fOhm_m2": 1.14, "percent_of_channels_reflected": 11.6, "program's_estimate_of_the_k_sum's_error_in_the_conductance_percent": 0.4}, "PBEsol": {"specific_resistance_fOhm_m2": 0.114, "conductance_per_fOhm_m2": 1.009, "perfect_crystal's_ballistic_conductance_per_fOhm_m2": 1.14, "percent_of_channels_reflected": 11.5, "program's_estimate_of_the_k_sum's_error_in_the_conductance_percent": 0.4}, "LAK": {"specific_resistance_fOhm_m2": 0.121, "conductance_per_fOhm_m2": 0.9966, "perfect_crystal's_ballistic_conductance_per_fOhm_m2": 1.13, "percent_of_channels_reflected": 12.1, "program's_estimate_of_the_k_sum's_error_in_the_conductance_percent": 0.4}}, "clean_boundary's_specific_resistance_fOhm_m2": {"r²SCAN": 0.129, "PBEsol": 0.128, "LAK": 0.133}, "added_resistance_fOhm_m2": {"r²SCAN": -0.014, "PBEsol": -0.014, "LAK": -0.012}, "added_as_percent_of_the_clean": {"r²SCAN": -11, "PBEsol": -11, "LAK": -9}, "agreement": "All 3 methods with a value have it lower the resistance, by 9% to 11%.", "in_r²SCAN": {"guest's_neighbours_within_1.25_times_its_shortest_bonds_A": {"Cu": [2.59, 2.59, 2.65, 2.65, 2.65, 2.65, 2.89, 2.89, 2.93, 2.93, 2.93, 2.93, 3.01, 3.01]}, "widening_over_the_clean_boundary_A": 0.06, "grains'_slide_from_the_start_A": 0.01, "largest_change_in_a_distance_under_3.5_A_from_the_start_A": 0.06, "guest's_Bader_charge_e": 0.33}, "notes_on_the_results": {"doubts": ["In r²SCAN and PBEsol and LAK this cell or the clean one lacks the second, refined self-consistent run, so their difference is less sure."]}}], "the_boundary": {"about": "In r²SCAN, for the clean boundary in the periodic bicrystal. A bond joins atoms within 3.05 Å. An atom is disturbed if its neighbours lie, as a root mean square, over a tenth of the shortest bond from their places in either grain.", "lattice_constants_A": [3.576, 3.576, 3.576], "energy_J_m2": 0.984, "excess_volume_A3_per_A2": 0.25, "repeat's_area_A2": 26.4, "the_boundary's_plane_is": "a mirror", "disturbed_atoms_per_nm2": 26.6, "net_bonds_missing_per_nm2": 11.4, "shortest_distances_A": {"bicrystal": {"Cu–Cu": 2.31}, "bulk": {"Cu–Cu": 2.53}}}, "structure_at_3.79_guests_per_nm2": {"guest's_place_among_the_atoms_between_counted_from_0": 21, "repeat_in_the_plane_A": [[3.5757, 0.0, 0.0], [-1.7878, 7.3714, 0.0]], "lower_crystal": {"fills_the_heights_below_A": 2.961, "vectors_A": [[-3.5757, 0.0, 0.0], [-1.7878, -7.3714, 0.0], [-1.7878, -1.7344, 0.4336]], "atoms_A": [["Cu", 0.003, 4.553, 5.779]]}, "atoms_between_A": [["Cu", 0.003, 0.217, 3.183], ["Cu", 0.003, 5.856, 3.611], ["Cu", 1.791, 4.124, 4.044], ["Cu", 0.003, 2.39, 4.474], ["Cu", 1.791, 0.653, 4.915], ["Cu", 1.791, 6.287, 5.355], ["Cu", 0.003, 4.557, 5.783], ["Cu", 1.791, 2.825, 6.208], ["Cu", 0.003, 1.096, 6.641], ["Cu", 0.003, 6.725, 7.084], ["Cu", 1.79, 4.975, 7.533], ["Cu", 0.003, 3.256, 7.952], ["Cu", 1.79, 1.552, 8.38], ["Cu", 1.79, 7.178, 8.785], ["Cu", 0.003, 5.382, 9.238], ["Cu", 1.79, 3.67, 9.772], ["Cu", 0.003, 2.043, 10.14], ["Cu", 1.79, 0.217, 10.473], ["Cu", 1.79, 5.81, 10.85], ["Cu", 1.79, 2.368, 12.018], ["Cu", 0.003, 0.576, 12.018], ["Zn", 0.003, 4.239, 12.018], ["Cu", 1.79, 5.811, 13.186], ["Cu", 1.79, 0.218, 13.564], ["Cu", 0.003, 2.043, 13.896], ["Cu", 1.79, 3.67, 14.264], ["Cu", 0.002, 5.383, 14.798], ["Cu", 1.79, 7.179, 15.251], ["Cu", 1.79, 1.552, 15.656], ["Cu", 0.002, 3.257, 16.084], ["Cu", 1.79, 4.976, 16.503], ["Cu", 0.002, 6.726, 16.952], ["Cu", 0.002, 1.097, 17.395], ["Cu", 1.79, 2.826, 17.828], ["Cu", 0.002, 4.558, 18.253], ["Cu", 1.79, 6.288, 18.681], ["Cu", 1.79, 0.654, 19.121], ["Cu", 0.002, 2.392, 19.562], ["Cu", 1.79, 4.125, 19.992], ["Cu", 0.002, 5.857, 20.425], ["Cu", 0.002, 0.218, 20.853]], "upper_crystal": {"fills_the_heights_above_A": 21.076, "vectors_A": [[3.5757, 0.0, 0.0], [1.7878, 7.3714, 0.0], [1.7878, 1.7344, 0.4336]], "atoms_A": [["Cu", 1.79, 2.82, 17.823]]}}, "run_times": ["r²SCAN relaxation between two leads, in our DFT code (73 atoms): 11 s on one H200.", "r²SCAN relaxation of a bicrystal and its third vector, in our DFT code, 2 runs (162 atoms): 42 to 232 s each on 32 vCPUs (AMD EPYC, AMD EPYC 9755).", "r²SCAN relaxation between two leads, in our DFT code, 2 runs (73 to 219 atoms): 111 to 608 s each on 32 vCPUs (AMD EPYC 9755).", "r²SCAN transmission in our DFT code, 2 runs (111 to 333 atoms): 91 to 803 s each on one H100.", "PBEsol transmission in our DFT code, 2 runs (111 to 333 atoms): 68 to 667 s each on one H100.", "LAK transmission in our DFT code, 2 runs (111 to 333 atoms): 75 to 949 s each on one H100.", "r²SCAN relaxation of a bicrystal and its third vector, in our DFT code, 2 runs (54 atoms): 29 to 62 s each on 16 vCPUs (AMD EPYC 9755, Intel Xeon 6975P-C).", "r²SCAN transmission in our DFT code (111 atoms): 2,500 s on 32 vCPUs (AMD EPYC).", "PBEsol transmission in our DFT code (111 atoms): 2,063 s on 32 vCPUs (AMD EPYC 9755).", "LAK transmission in our DFT code (111 atoms): 1,737 s on 32 vCPUs (AMD EPYC)."]}